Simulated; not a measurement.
{"property": "core-level binding energies and their shifts (XPS)", "molecule": "ZrF4", "molecule_name": "zirconium tetrafluoride", "structure_from": "One conformer of a single free molecule, which r²SCAN+rVV10 in our DFT code relaxed from the learned potential OrbMol's. Some such vapours are largely dimers, and some of these compounds may never have been made.", "series": ["Core levels of compounds of Zr, as free molecules, changing the ligands", "Core levels of the compounds MF4, as free molecules, changing the central atom M"], "definition": "A binding energy is the energy that takes one electron out of that atom's core shell, with the other electrons relaxed and the nuclei held, as in the main line of an X-ray photoelectron spectrum (XPS). It counts from the vacuum level. A shift is this line less the other, so that a positive one is a higher binding energy. Its initial-state part is the change in the depth of the shell's Kohn–Sham level without a hole, and its final-state part is the rest, which is negative where the hole is better screened. Satellites, multiplets and vibrations are left out.", "method": "Plane-wave PAW DFT in VASP 6.6.1, in r²SCAN, HSE06, RPBE and PBEsol, all on that one structure, with a cutoff of 450 eV, real-space projectors, Gaussian smearing of 0.05 eV and a cube 14 Å wide, with the Coulomb kernel cut off. The PAW files are Zr_sv and F. Each energy is the difference of two self-consistent total energies, with and without the hole (ΔSCF). The hole is spherical and has no spin, and the rest of the core is frozen. The runs have no spin. The electron leaves the molecule. With a hole the bands' fillings are held, with few or no empty bands, so VASP's warnings of too few bands and of their order are expected. The energy is minimised until a step gains under 3 meV, or for at most 40 steps (twice, if those still gain over 30), in PBEsol from the ground state's orbitals, and then in each other functional from the last one's. That aims at the state which grows out of the ground state, though where the hole pulls an empty level down, electrons can drift into it. Charges are Bader's, from critic2, and count the hole's own. They're only a rough guide to a shift, since a hole makes its atom's basin swell, and the border between two atoms of one element moves easily.", "scale": "The calculation gives only differences, so each functional is made to match one measured line of each element, which no shift depends on: Zr 3d5/2 at 178.8 eV from the Fermi level in zirconium (as given by the X-Ray Data Booklet), with HSE06 made to match r²SCAN on ZrCl4 gas instead; F 1s at 694.31 eV in HF gas (as given by Beach, 1985). ", "known_errors": "Our lab check was on free molecules. r²SCAN missed 90 measured shifts between two gases or two atoms of one by 0.14 eV on average, or 7% of their mean size (HSE06 by 0.16 eV, RPBE by 0.21 eV and PBEsol by 0.17 eV), and by 0.8 at most, and had the right sign in 86 of the 86 of 0.2 eV or more. That met our own marks. It didn't cover all of this molecule's elements. A transition metal's own line in a compound is less sure: r²SCAN missed 6 measured shifts of Ti, Cr, Fe and Co between gases by 0.45 eV on average, or 18% (HSE06 by 0.30 eV). The scale of Zr is set in a metallic crystal, and carries over to other materials less well. On such scales r²SCAN's binding energies of gases were off from measurements by -0.1 to +0.1 eV for Sn, -1.2 to -0.3 eV for Ti, -1.1 to -0.3 eV for Cr, +0.3 to +0.4 eV for Fe and +0.2 to +0.9 eV for Co (at most 0.3%), and no other element was tested. A distance between such a line and another element's has that error too, and shifts between like compounds should be surer. On the molecules by which we chose the PAW files, r²SCAN's shifts differed on average from those of all-electron PySCF, whose whole core relaxes, by 0.05 eV for Zr (2%; 4 molecules; 0.05 eV in the final-state part alone) and 0.03 eV for F (3%; 8 molecules; 0.01 eV in the final-state part alone). A line also depends on its structure: bonds 0.02 Å shorter moved one molecule's Hf 4f by 0.22 eV.", "second_code": "PySCF repeated the shifts on the same structures, also with a spherical hole that has no spin, but always in the line's own shell, and with the whole core relaxed. Its r²SCAN has all electrons, scalar relativity (X2C), and Dyall's triple-zeta basis, with its core functions on the hole's atom. That missed 84 of our check's measured shifts by 0.14 eV on average, or 7%, where VASP's r²SCAN missed them by 0.13.", "lines": [{"line": "Zr 3d5/2", "atom": "Zr1", "which_is": "Zr bonded to 4 F", "atoms_like_it_with_itself": 1, "bond_lengths_ang": {"F": [1.9, 1.9, 1.9, 1.9]}, "binding_energy_eV": {"r²SCAN": 190.65, "HSE06": 190.77, "RPBE": 190.27, "PBEsol": 190.3}, "shifts": [{"from": "free ZrCl4's Zr bonded to 4 Cl", "eV": {"r²SCAN": 1.3, "HSE06": 1.42, "RPBE": 1.28, "PBEsol": 1.35}, "initial-state_part_in_r²SCAN_eV": -0.27, "final-state_part_in_r²SCAN_eV": 1.57}], "that_shift_in_PySCF": {"eV": {"r²SCAN": 1.24}}, "in_r²SCAN": {"bader_charge_without_and_with_the_hole_e": [2.73, 2.93]}}, {"line": "F 1s", "atom": "F2", "which_is": "F bonded to Zr", "atoms_like_it_with_itself": 4, "bond_lengths_ang": {"Zr": [1.9]}, "binding_energy_eV": {"r²SCAN": 692.42, "HSE06": 692.43, "RPBE": 692.26, "PBEsol": 692.44}, "shifts": [{"from": "free HF's F bonded to H", "eV": {"r²SCAN": -1.89, "HSE06": -1.88, "RPBE": -2.05, "PBEsol": -1.87}, "initial-state_part_in_r²SCAN_eV": 0.2, "final-state_part_in_r²SCAN_eV": -2.09}], "that_shift_in_PySCF": {"eV": {"r²SCAN": -1.86}}, "in_r²SCAN": {"bader_charge_without_and_with_the_hole_e": [-0.68, 0.06]}}], "agreement_of_the_functionals": {"shifts_whose_sign_they_agree_on": 2, "shifts_whose_sign_they_disagree_on": 0, "their_mean_span": "0.17 eV, or 10% of the shifts' mean size"}, "structure": {"about": "In Å. The atoms with lines are numbered.", "atoms": ["Zr1 0.00 0.00 0.00", "F2 0.14 1.31 -1.36", "F -1.82 -0.48 0.23", "F 0.68 0.70 1.63", "F 1.00 -1.54 -0.49"]}, "run_times": ["a molecule's ground state and core hole in PySCF, in r²SCAN, 2 runs (5 atoms): 46 to 74 s each on 16 vCPUs (AMD EPYC, Intel Xeon)."]}